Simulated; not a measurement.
{"formula": "SrGeF6", "space_group": "Fm-3m", "property": "Seebeck coefficient against doping and temperature", "of": {"carriers": "holes"}, "method": {"name": "Boltzmann equation at a constant relaxation time, on HSE06's bands with spin–orbit coupling, as our own script fitted them to its levels and r²SCAN's", "program": "The DFT code and BoltzTraP2 26.3.1", "known_error": "In our only tests with gaps over 1 eV in r²SCAN, on three oxides and TiCoSb, whose gaps reach 2.2 eV, it fell short of all 14 measured coefficients, typically by a third."}, "notes": ["BoltzTraP2 interpolated the bands from 32 k-points that symmetry leaves distinct, and misses further points near the edges by about 1 meV.", "Each mass is that of one parabolic band with as many holes and the same conductivity or Seebeck coefficient.", "While one sign of carrier conducts, the coefficient depends on how the relaxation time changes with energy, and not on its length. The second set of values has scattering in proportion to the density of states, which in doped crystals missed measurements by more, nearly always falling short, and sometimes had the wrong sign.", "Doping only moves the Fermi level in the static crystal's bands, which is crude at 10²¹ per cm³. Phonon drag and polarons are left out, and whether the crystal can be so doped or so heated isn't calculated.", "The remaining notes are on the crystal's structure and ground state.", "The gap of a halide in r²SCAN is typically 25 to 35% too narrow, by our tests."], "caution": "Some of these results are doubtful; see the notes after them.", "structure": {"cell": {"a": 8.411}, "sites": [["Sr", "4a", 0, 0, 0], ["Ge", "4b", 0.5, 0.5, 0.5], ["F", "24e", 0.2861, 0, 0]], "relaxed_in": "r²SCAN", "starting_structure": "a calculated one from the Open Quantum Materials Database"}, "values": {"net_doping_per_cm3": [1e+18, 1e+19, 1e+20, 1e+21], "seebeck_coefficient_microvolt_per_K": {"300 K": [854, 655, 457, 258], "600 K": [900, 701, 503, 304], "900 K": [916, 718, 520, 320]}, "seebeck_coefficient_with_scattering_by_density_of_states_microvolt_per_K": {"300 K": [830, 631, 433, 237], "600 K": [900, 702, 504, 306], "900 K": [927, 729, 530, 332]}, "conductivity_over_relaxation_time_1e18_per_ohm_m_s": {"300 K": [0.0031, 0.031, 0.3, 3.0], "600 K": [0.0022, 0.022, 0.22, 2.1], "900 K": [0.0017, 0.017, 0.17, 1.7]}, "fermi_level_below_the_valence_band_top_eV": {"300 K": [-0.2, -0.14, -0.08, -0.02], "600 K": [-0.45, -0.33, -0.21, -0.09], "900 K": [-0.72, -0.54, -0.36, -0.18]}, "conductivity_mass_in_electron_masses": {"300 K": [9.2, 9.2, 9.3, 9.5], "600 K": [13, 13, 13, 13], "900 K": [16, 16, 17, 17]}, "seebeck_mass_in_electron_masses": {"300 K": [16, 16, 16, 16], "600 K": [12, 12, 12, 11], "900 K": [8.8, 8.8, 8.8, 8.6]}, "highest_power_factor_over_relaxation_time_1e10_W_per_m_K2_s": {"300 K": 20, "600 K": 20, "900 K": 17}, "doping_at_that_power_factor_per_cm3": {"300 K": 1e+21, "600 K": 1e+21, "900 K": 1e+21}, "seebeck_coefficient_at_that_power_factor_microvolt_per_K": {"300 K": 258, "600 K": 304, "900 K": 320}, "gap_of_these_bands_eV": 8.68}, "ground_state": {"method": "r²SCAN", "program": "dft", "energy_above_hull_meV_per_atom": 33, "magnetic_order": "none"}, "notes_on_the_results": {"notes": ["The holes are so heavy that they may hop rather than move in bands, which the calculation assumes.", "The bands are r²SCAN's, corrected by a fit to HSE06's own levels at 38 k-points. Near the edges the fit misses a point that is left out of it by about 1 meV, on average.", "The bands have a gap of 8.68 eV, against a gap of 7.28 eV in r²SCAN with spin–orbit coupling.", "Within 0.3 eV of their top, the valence bands have maxima at Γ (one valley, shared by 2 bands) and at Γ (one valley, 0.04 eV lower).", "The highest power factor is sought among the dopings of 10¹⁷ to 10²¹ per cm³ that give the coefficient the carriers' own sign, and leave the Fermi level within 0.5 eV of the gap. At 300, 600 and 900 K it is still rising at one of those limits.", "The remaining notes are on the crystal's structure and ground state.", "The crystal lies 33 meV per atom above another structure of this formula, one built by analogy with a form of BaGeF₆, in space group R-3m."]}, "run_times": {"this_property": ["r²SCAN+SOC single point with band energies, 3 runs (8 atoms, 4×4×4 k-mesh): from 14 s (bands at 2 k-points) to 25 s (bands at 20 k-points) on 4 vCPUs (Intel Xeon), summing to 55 s.", "r²SCAN+SOC single point with band energies (8 atoms, 4×4×4 k-mesh, bands at 38 k-points): 5 s on 16 vCPUs (AMD EPYC).", "Gaussian-process model of a hybrid's correction to the bands, 3 runs: 1 to 2 s each on 4 vCPUs (AMD EPYC), summing to 4 s.", "HSE06+SOC single point with band energies, 2 runs (8 atoms, 4×4×4 k-mesh, light settings): 34 s (bands at 18 k-points) and 1.7 min (bands at 12 k-points) on 16 vCPUs.", "BoltzTraP2, band interpolation and Boltzmann transport (8 atoms, 12 bands, 32 irreducible k-points): 6 s on 4 vCPUs (AMD EPYC).", "BoltzTraP2, band interpolation and search for valleys (8 atoms, 12 bands, 32 irreducible k-points): 2 s on 4 vCPUs (AMD EPYC).", "Together these used 42 vCPU-minutes."]}}